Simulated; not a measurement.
{"formula": "Sc3Ag3Sb4", "space_group": "I-43d", "property": "refractive index and optical absorption", "method": {"name": "r²SCAN by independent particles, moved to HSE06's gap, without excitons, local fields, phonons or spin–orbit coupling", "program": "dft", "known_error": "In our tests on 54 crystals with direct gaps over 1.2 eV, it missed the refractive index measured below the gap by 3% on average, while Abbe numbers were about a quarter too high, and absorption near the edge was often only half the measured."}, "notes": ["If p, d or f levels of Sb form a band edge, spin–orbit coupling mixes them, which can brighten a weak or forbidden transition, though not one that parity forbids.", "The onsets share the error of HSE06's gap. In our tests on 80 compounds of Cu or Ag, HSE06 missed the measured gap by 0.35 eV on average, and was usually too narrow.", "Coordinates of k are in the reciprocal axes of the conventional cell."], "caution": "Some of these results are doubtful; see the notes after them.", "structure": {"cell": {"a": 9.662}, "sites": [["Sc", "12a", 0.375, 0, 0.25], ["Ag", "12b", 0.875, 0, 0.25], ["Sb", "16c", 0.0894, 0.0894, 0.0894]], "relaxed_in": "r²SCAN", "starting_structure": "a guess, made by putting other elements into a known structure and scaling its cell"}, "values": {"refractive_index_at_long_wavelengths": 5.1, "electronic_permittivity": 26.1, "refractive_index_at_589_nm": 4.86, "abbe_number": null, "onset_of_direct_absorption_at_1_per_μm_eV": 1.05, "onset_above_band_gap_eV": 0.29, "onset_of_direct_absorption_at_10_per_μm_eV": 1.27, "direct_absorption_at_589_nm_per_μm": 93, "efficiency_of_an_ideal_solar_cell_0.5_μm_thick_by_direct_absorption_percent": 20.2}, "ground_state": {"method": "r²SCAN", "program": "dft", "energy_above_hull_meV_per_atom": 221, "magnetic_order": "none"}, "notes_on_the_results": {"notes": ["Every transition is moved up by 0.23 eV, which makes the least direct gap 1.00 eV, as in HSE06. The band gap in HSE06 is 0.76 eV, and without phonons nothing is absorbed between the two.", "The transition across r²SCAN's least direct gap, at a point near k = (0.17, 0.02, 0), is weak: its Kane energy 2|p|²/m is 0.05 eV, as a mean over polarisations. That is summed over the 2 transitions within about 0.03 eV of the lowest. The first transition at that point whose mean Kane energy is 1 eV or more lies 0.54 eV higher.", "Up to 8 eV, the mean ε₂, smoothed by 0.1 eV, has a peak of 42 at 1.6 eV.", "Light of 589 nm lies above the direct gap, so the index there is the real part of a complex one, which we haven't tested and which can change fast with the wavelength. The index doesn't rise from 656 nm to 486, where it is 5.20 and 3.66, so it has no Abbe number.", "Sunlight (AM1.5G) offers 57.0 mA/cm² above the band gap of 0.76 eV, of which a film 500 nm thick on a mirror, with no reflection at its front, absorbs 46.2 by direct transitions. With only the radiative loss of a perfect absorber with that gap, a film's efficiency would be 20.2%.", "Spin–orbit coupling, which is left out, narrows the least direct gap by 0.11 eV, and may move the onsets by as much.", "The remaining notes are on the crystal's structure and ground state.", "Without spin–orbit coupling, a narrow gap in r²SCAN of a compound of Sb, Te, Hg or Tl can be too wide as well as too narrow."]}, "run_times": {"this_property": ["HSE06 single point with band energies (20 atoms, 32 k-points, bands at 2 k-points): 62 s on 16 vCPUs (AMD EPYC).", "r²SCAN single point with independent-particle optics (20 atoms, 5×5×5 k-mesh, 264 bands, k·p interpolation between the k-points): 3.5 min on 4 vCPUs (Intel Xeon).", "r²SCAN single point with independent-particle optics (20 atoms, 5×5×5 k-mesh, 1 k-point for the optics, 59 empty bands): 95 s on 4 vCPUs (Intel Xeon).", "Together these used 37 vCPU-minutes."]}}